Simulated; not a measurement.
{"series": "Binding of L, with a charge of −1, to give Mn(II) with 3 × L, at a net charge of −1", "what_changes": "the ligand L", "about": "These values are gathered from the members' own records, and the series may have further members that aren't given here. A pair of members is compared in the methods that have both. The methods disagree on it if two put it in opposite orders, each by more than any stated margin, and it's otherwise too close to tell if one is within that margin. Signs are counted likewise. A percentage is null where the mean size is within the margin. Agreement between methods doesn't show that they're right.", "quantities": [{"quantity": "log₁₀ K of binding, with 12 outer waters", "methods_and_checks": ["Single points in def2-TZVPD and SMD water, with any CCSD(T) in a local approximation (DLPNO) and near its basis limit, on B3LYP-D4's structures and vibrations of the lowest forms that a learned potential proposed, at 25 °C. Any CCSD(T) has ωB97M-V's outer waters. All methods share their arrangements, which scatter by about 6 kJ/mol a solute, so small differences between members may be chance. Against 553 binding constants that were measured, or follow from measured constants, ωB97M-V's values with 12 outer waters were 2.5 powers of ten off on average (50% of their mean size), with a mean error of +1.8. The other methods' average misses were: PBE0-D3(BJ) 3.3, r²SCAN-D4 2.9, CCSD(T) 2.5 (on 131). Between like-charged cases that differ only in the ion or the ligand, the 2741 changes were off by 67% of their measured mean size, and 92% of the 1754 of a power of ten or more had the right sign. Within one oxidation state, the 2708 changes were off by 67% of their measured mean size, and 92% of the 1736 of a power of ten or more had the right sign. The check of ωB97M-V, whose marks were 2 powers of ten, 50% and 85%, was missed."], "members": [{"member": "chloride, as Cl⁻", "note": "[MnCl₂(H₂O)₄] + Cl⁻ ⇌ [MnCl₃(H₂O)₂]⁻ + 2 H₂O.", "ωB97M-V": -3.8, "PBE0-D3(BJ)": -2.8, "r²SCAN-D4": -3.3}, {"member": "fluoride, as F⁻", "note": "[MnF₂(H₂O)₄] + F⁻ ⇌ [MnF₃(H₂O)₃]⁻ + H₂O.", "ωB97M-V": -3.3, "PBE0-D3(BJ)": -3.7, "r²SCAN-D4": -3.4}, {"member": "peroxide, as HO₂⁻", "note": "[Mn(HO₂)₂(H₂O)₄] + HO₂⁻ ⇌ [Mn(HO₂)₃(H₂O)₃]⁻ + H₂O.", "ωB97M-V": 1.3, "PBE0-D3(BJ)": 1.5, "r²SCAN-D4": 1.1}], "agreement": {"margin": 0.5, "all methods": {"on_each_member's_sign": {"agree": 3, "disagree": 0}, "on_each_pair's_order": {"agree": 2, "disagree": 0, "too_close_to_tell": 1}}, "PBE0-D3(BJ) against ωB97M-V": {"on_each_member's_sign": {"agree": 3, "disagree": 0}, "on_each_pair's_order": {"agree": 2, "disagree": 0, "too_close_to_tell": 1}, "mean_difference": 0.267, "mean_absolute_difference_as_percent_of_the_mean_size": 19.0, "mean_absolute_difference_in_changes_between_members_as_percent_of_their_mean_size": 27.5}, "r²SCAN-D4 against ωB97M-V": {"on_each_member's_sign": {"agree": 3, "disagree": 0}, "on_each_pair's_order": {"agree": 2, "disagree": 0, "too_close_to_tell": 1}, "mean_difference": 0.0667, "mean_absolute_difference_as_percent_of_the_mean_size": 9.5, "mean_absolute_difference_in_changes_between_members_as_percent_of_their_mean_size": 13.7}}}, {"quantity": "log₁₀ K of binding, with no outer waters", "methods_and_checks": ["Single points in def2-TZVPD and SMD water, with any CCSD(T) in a local approximation (DLPNO) and near its basis limit, on B3LYP-D4's structures and vibrations of the lowest forms that a learned potential proposed, at 25 °C. Each species' form was chosen by ωB97M-V, allowing for outer waters, and so needn't be its lowest without them, or in another method. Against 553 binding constants that were measured, or follow from measured constants, ωB97M-V's values with no outer waters were 9.3 powers of ten off on average (185% of their mean size), with a mean error of +9.3. The other methods' average misses were: PBE0-D3(BJ) 10.0, r²SCAN-D4 10.1, LC-ωPBE-D3(BJ) 10.4, CCSD(T) 9.1 (on 188). Between like-charged cases that differ only in the ion or the ligand, the 2741 changes were off by 121% of their measured mean size, and 93% of the 1754 of a power of ten or more had the right sign. Within one oxidation state, the 2708 changes were off by 120% of their measured mean size, and 93% of the 1736 of a power of ten or more had the right sign. The check of ωB97M-V, whose marks were 2 powers of ten, 50% and 85%, was missed."], "members": [{"member": "chloride, as Cl⁻", "note": "[MnCl₂(H₂O)₄] + Cl⁻ ⇌ [MnCl₃(H₂O)₂]⁻ + 2 H₂O.", "ωB97M-V": 6.4, "PBE0-D3(BJ)": 7.7, "r²SCAN-D4": 7.2, "LC-ωPBE-D3(BJ)": 7.9}, {"member": "fluoride, as F⁻", "note": "[MnF₂(H₂O)₄] + F⁻ ⇌ [MnF₃(H₂O)₃]⁻ + H₂O.", "ωB97M-V": 8.4, "PBE0-D3(BJ)": 8.7, "r²SCAN-D4": 10.0, "LC-ωPBE-D3(BJ)": 7.7}, {"member": "peroxide, as HO₂⁻", "note": "[Mn(HO₂)₂(H₂O)₄] + HO₂⁻ ⇌ [Mn(HO₂)₃(H₂O)₃]⁻ + H₂O.", "ωB97M-V": 4.7, "PBE0-D3(BJ)": 5.5, "r²SCAN-D4": 6.9, "LC-ωPBE-D3(BJ)": 4.6}], "agreement": {"margin": 0.5, "all methods": {"on_each_member's_sign": {"agree": 3, "disagree": 0}, "on_each_pair's_order": {"agree": 1, "disagree": 0, "too_close_to_tell": 2}}, "PBE0-D3(BJ) against ωB97M-V": {"on_each_member's_sign": {"agree": 3, "disagree": 0}, "on_each_pair's_order": {"agree": 3, "disagree": 0}, "mean_difference": 0.8, "mean_absolute_difference_as_percent_of_the_mean_size": 12.3, "mean_absolute_difference_in_changes_between_members_as_percent_of_their_mean_size": 27.0}, "r²SCAN-D4 against ωB97M-V": {"on_each_member's_sign": {"agree": 3, "disagree": 0}, "on_each_pair's_order": {"agree": 2, "disagree": 0, "too_close_to_tell": 1}, "mean_difference": 1.53, "mean_absolute_difference_as_percent_of_the_mean_size": 23.6, "mean_absolute_difference_in_changes_between_members_as_percent_of_their_mean_size": 37.8}, "LC-ωPBE-D3(BJ) against ωB97M-V": {"on_each_member's_sign": {"agree": 3, "disagree": 0}, "on_each_pair's_order": {"agree": 2, "disagree": 0, "too_close_to_tell": 1}, "mean_difference": 0.233, "mean_absolute_difference_as_percent_of_the_mean_size": 11.8, "mean_absolute_difference_in_changes_between_members_as_percent_of_their_mean_size": 59.5}}}, {"quantity": "the product's shortest bond from the centre to that ligand, in Å", "methods_and_checks": ["B3LYP-D4 in C-PCM water, with no outer waters. Each species' form was chosen by ωB97M-V, allowing for outer waters, and so needn't be its lowest without them, or in another method."], "members": [{"member": "chloride, as Cl⁻", "note": "In [MnCl₃(H₂O)₂]⁻.", "B3LYP-D4": 2.396}, {"member": "fluoride, as F⁻", "note": "In [MnF₃(H₂O)₃]⁻.", "B3LYP-D4": 2.044}, {"member": "peroxide, as HO₂⁻", "note": "In [Mn(HO₂)₃(H₂O)₃]⁻.", "B3LYP-D4": 2.081}]}]}